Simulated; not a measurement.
{"formula": "MgInBr3", "space_group": "Pnma", "property": "refractive index and optical absorption", "method": {"name": "r²SCAN+rVV10 by independent particles, moved to HSE06's gap, without excitons, local fields, phonons or spin–orbit coupling", "program": "dft", "known_error": "In our tests on 54 crystals with direct gaps over 1.2 eV, it missed the refractive index measured below the gap by 3% on average, while Abbe numbers were about a quarter too high, and absorption near the edge was often only half the measured."}, "notes": ["The onsets share the error of HSE06's gap. In our tests on 31 oxides and halides of Zn, Cd, Ga, In, Ge, Sn or Sb, HSE06's gap was nearly always narrower than the measured one, by 0.55 eV on average.", "Coordinates of k are in the reciprocal axes of the conventional cell.", "The remaining notes are on the crystal's structure and ground state.", "The gap of a halide in r²SCAN+rVV10 is typically 25 to 35% too narrow, by our tests."], "caution": "Some of these results are doubtful; see the notes after them.", "structure": {"cell": {"a": 9.415, "b": 3.926, "c": 15.235}, "sites": [["Mg", "4c", 0.1612, 0.25, 0.0553], ["In", "4c", 0.4666, 0.25, 0.8248], ["Br", "4c", 0.0241, 0.25, 0.8982], ["Br", "4c", 0.1725, 0.25, 0.4977], ["Br", "4c", 0.2752, 0.25, 0.2108]], "relaxed_in": "r²SCAN+rVV10", "starting_structure": "a measured one from the Crystallography Open Database"}, "values": {"refractive_index_at_long_wavelengths": 2.14, "electronic_permittivity": 4.59, "refractive_index_at_589_nm": 2.26, "refractive_index_at_589_nm_by_polarisation": {"along a": 2.27, "along b": 2.3, "along c": 2.2}, "birefringence_at_long_wavelengths": 0.052, "birefringence_at_589_nm": 0.098, "abbe_number": null, "onset_of_direct_absorption_at_1_per_μm_eV": 2.88, "onset_above_band_gap_eV": 0.43, "onset_of_direct_absorption_at_10_per_μm_eV": 3.73, "direct_absorption_at_589_nm_per_μm": 0, "efficiency_of_an_ideal_solar_cell_0.5_μm_thick_by_direct_absorption_percent": 5.0}, "ground_state": {"method": "r²SCAN+rVV10", "program": "dft", "energy_above_hull_meV_per_atom": 4, "magnetic_order": "none"}, "notes_on_the_results": {"notes": ["Every transition is moved up by 0.39 eV, which makes the least direct gap 2.88 eV, as in HSE06. The band gap in HSE06 is 2.45 eV, and without phonons nothing is absorbed between the two.", "The transition across r²SCAN+rVV10's least direct gap, at a point near k = (0, 0.49, 0), is allowed: its Kane energy 2|p|²/m is 1.18 eV, as a mean over polarisations (0.10 along a, 3.5 along b and 0.00 along c). Several states lie at each end, and the Kane energy is summed over those at one end. Another strong transition lies only 0.04 eV higher, and isn't counted.", "Some polarisation reaches 1 per μm at 2.88 eV, and at 3.71 eV all of them do, a spread of 0.84 eV. By axis, it is first reached at 3.29 eV along a, 2.88 eV along b and 3.71 eV along c.", "Up to 10 eV, the mean ε₂, smoothed, has peaks of 6.0 at 4.8 eV and 5.2 at 6.1 eV.", "The mean index rises by 0.1163 from 656 to 486 nm, for an Abbe number of 10.8, which doesn't count, since with phonons the crystal would absorb some of that light across its indirect gap.", "Sunlight (AM1.5G) offers 6.8 mA/cm² above the band gap of 2.45 eV, of which a film 500 nm thick on a mirror, with no reflection at its front, absorbs 2.6 by direct transitions. With only the radiative loss of a perfect absorber with that gap, a film's efficiency would be 5.0%. With so indirect a gap a real film also absorbs with a phonon's help, as silicon does, and could be far more efficient."]}, "run_times": {"this_property": ["HSE06 single point with band energies (20 atoms, 24 k-points, bands at 4 k-points): 23 s on 32 vCPUs (AMD EPYC).", "r²SCAN+rVV10 single point with independent-particle optics, 2 runs (20 atoms, 36 k-points): 41 s (1 k-point for the optics, 37 empty bands) and 11 min (100 empty bands) on 4 vCPUs (AMD EPYC).", "Together these used 59 vCPU-minutes."]}}